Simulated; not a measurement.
{"formula": "PbZrO3", "space_group": "I4/mcm", "property": "Raman spectrum", "method": {"name": "harmonic modes at Γ, from force constants, Born charges and Raman tensors by perturbation theory in r²SCAN, with Placzek's formula for a powder's areas at 532 nm and 300 K, off resonance", "program": "The DFT code, with our own scripts for the modes, their symmetries and their areas", "known_error": "In our tests on 40 insulators, half of 110 measured Raman lines were met within 1.4%, and nine in ten within 7%; none of those crystals had an imaginary mode at Γ."}, "notes": ["Strongest means of largest area. Widths aren't calculated, and a narrow line may stand taller.", "A mode whose frequency is imaginary or zero has no Raman strength.", "Only a few kinds of bond are examined in naming a mode's motion, so it may also stretch others.", "A negative frequency is an imaginary one.", "Wavevectors q are in the reciprocal axes of the conventional cell.", "The vibrations are calculated without spin–orbit coupling, which can shift them with such heavy atoms.", "The remaining notes are on the crystal's structure and ground state.", "The gap in r²SCAN is typically 20 to 30% too narrow, by our tests.", "With spin–orbit coupling a gap in r²SCAN is usually too narrow, so it needn't be nearer the real one than the gap without."], "caution": "Some of these results are doubtful; see the notes after them.", "values": {"lines_allowed_by_symmetry": 7, "strongest_line_cm-1": null, "strongest_line_percent_of_area": null, "strongest_line_efficiency_1e-9_per_cm_per_sr": null, "total_efficiency_1e-9_per_cm_per_sr": null, "lines": [{"frequency_cm-1": -98, "symmetry": "Eg", "area_percent_of_strongest": null, "kinetic_energy_and_motion": "O 85%, Pb 15%"}, {"frequency_cm-1": 46, "symmetry": "B2g", "area_percent_of_strongest": null, "kinetic_energy_and_motion": "Pb 98%"}, {"frequency_cm-1": 67, "symmetry": "Eg", "area_percent_of_strongest": null, "kinetic_energy_and_motion": "Pb 83%, O 17%"}, {"frequency_cm-1": 248, "symmetry": "A1g", "area_percent_of_strongest": null, "kinetic_energy_and_motion": "O 100%"}, {"frequency_cm-1": 311, "symmetry": "Eg", "area_percent_of_strongest": null, "kinetic_energy_and_motion": "O 98%"}, {"frequency_cm-1": 344, "symmetry": "B2g", "area_percent_of_strongest": null, "kinetic_energy_and_motion": "O 98%"}, {"frequency_cm-1": 542, "symmetry": "B1g", "area_percent_of_strongest": null, "kinetic_energy_and_motion": "O 100%; stretches Zr–O"}], "optical_modes_by_where_symmetry_allows_them": {"Raman": "A1g + B1g + 2B2g + 3Eg", "infrared": "3A2u + 5Eu", "neither Raman nor infrared": "A1u + 2A2g + B1u"}, "mean_electronic_permittivity": 6.03}, "measured": ["Measured on PbZrO3 (Pbam): electronic permittivity 4.8."], "structure": {"cell": {"a": 5.807, "c": 8.388}, "sites": [["Pb", "4b", 0, 0.5, 0.25], ["Zr", "4c", 0, 0, 0], ["O", "4a", 0, 0, 0.25], ["O", "8h", 0.1956, 0.6956, 0]], "relaxed_in": "r²SCAN", "starting_structure": "a calculated one from the Open Quantum Materials Database"}, "ground_state": {"method": "r²SCAN", "program": "dft", "energy_above_hull_meV_per_atom": 56, "magnetic_order": "none"}, "notes_on_the_results": {"notes": ["Its lines under 50 cm⁻¹ aren't counted among the strongest, in the shares or in the efficiencies. They lie close to the laser's own line, and their areas go nearly as the inverse square of an unsure frequency. As calculated, and in percent of the strongest line above 50 cm⁻¹, the area is 168 at 46 cm⁻¹.", "By the unsettled areas, the line of largest area above 50 cm⁻¹, at 67 cm⁻¹ and of symmetry Eg, has an efficiency of 185 × 10⁻⁹ per cm and steradian, and 38% of the area of all the lines above 50 cm⁻¹. Together, they have 481 × 10⁻⁹ per cm and steradian.", "No strongest line or area counts as a value, since the structure is unstable as calculated.", "For the three strongest lines above 50 cm⁻¹ by the unsettled areas, the sites with at least 15% of the kinetic energy are: Pb (83%) in the Eg line at 67 cm⁻¹; O2 (100%) in the B1g line at 542 cm⁻¹; O2 (98%) in the B2g line at 344 cm⁻¹. An element's sites are numbered in the structure's order.", "With a least direct gap of only 2.73 eV in r²SCAN, the Raman strengths are rough, and in our test a gap of 1.2 eV gave ZnO the wrong strongest line. They grow fast as a gap narrows, so any error in the gap shows in them, and a laser of 2.33 eV that is near the real gap, or above it, gives other strengths, by resonance.", "An imaginary frequency means that in r²SCAN the crystal would distort along that vibration. Moving the atoms along the vibration at 102i cm⁻¹ would lower the space group to I4cm.", "An imaginary mode, A2u at 102i cm⁻¹, isn't Raman-active, and so isn't among the lines.", "Its harmonic spectrum, by frozen waves, has a mode of 110i cm⁻¹ at q = (1/2, 1/2, 0), so the crystal may distort at 0 K, and all of this is for the undistorted structure.", "The remaining notes are on the crystal's structure and ground state.", "Another structure of this formula, a measured one (COD 2003071) in space group Pbam, lies 22 meV per atom below the crystal."]}, "run_times": {"this_property": ["r²SCAN DFPT Γ-point phonons, permittivity and Born charges with their ground state (10 atoms, 5×5×5 k-mesh, further k-points of its own for the field's response): 23 s on 16 vCPUs (AMD EPYC).", "r²SCAN DFPT Raman tensors and χ⁽²⁾ with their ground state (10 atoms, 4×4×4 k-mesh, 6×6×6 k-mesh for the density and further k-points of its own for the field's response): 29 s on 16 vCPUs (AMD EPYC).", "Together these used 14 vCPU-minutes."]}}